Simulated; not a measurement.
{"formula": "Tm2CdS4", "space_group": "Fd-3m", "property": "the gap and the moments in a hybrid functional", "method": {"name": "a hybrid functional, starting from the crystal as relaxed in r²SCAN", "program": "dft", "settings": {"hybrid": "r2SCAN0"}, "run_in": "r²SCAN0", "as_run": ["The DFT code calculated the crystal as relaxed in r²SCAN, with no atom moved, in r²SCAN0, which has 25% exact exchange at every range, with the rest of exchange and correlation from r²SCAN."], "in_general": "Bands and any moments are made self-consistent in the hybrid from the ground state's magnetic order, with atoms held and without spin–orbit coupling. The less a crystal screens, the more exact exchange it needs. In our tests against 125 nonmagnetic solids' measured gaps, HSE06 was mostly nearer where PBE0 gave under 5 eV, which averaged 0.5 too wide. PBE0 was nearer above. Beyond 6.5 eV both fell short. The DFT code gives the levels and the moments, and our own scripts find the band edges among them.", "caveats": ["The 4f electrons of Tm are held in the core, so these bands lack their levels, some of which may really lie inside a gap.", "Our PAW files hold the 4f electrons of Tm in the core, as those of a trivalent ion, so its 4f moments and levels are left out unless a method treats that shell by name."]}, "notes": ["The DFT code calculated the crystal as relaxed in r²SCAN, with no atom moved, in r²SCAN0, which has 25% exact exchange at every range, with the rest of exchange and correlation from r²SCAN.", "The 4f electrons of Tm are held in the core, so these bands lack their levels, some of which may really lie inside a gap."], "values": {"band_gap_by_r²SCAN0_in_eV": 3.11}, "structure": {"origin_choice": 2, "cell": {"a": 11.113}, "sites": [["Tm", "16c", 0, 0, 0], ["Cd", "8b", 0.375, 0.375, 0.375], ["S", "32e", 0.2422, 0.2422, 0.2422]], "relaxed_in": "r²SCAN", "starting_structure": "a calculated one from the Materials Project"}, "notes_on_the_results": {"notes": ["Band gap (r²SCAN0): 3.11 eV, direct, at Γ. r²SCAN's own gap is 1.61 eV, and direct."]}, "run_times": {"this_calculation": ["r²SCAN0 single point with band energies (14 atoms, 3×3×3 k-mesh, bands at 1 k-point): 25 s on 16 vCPUs (AMD EPYC)."]}}